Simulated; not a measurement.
{"formula": "CsInCl3", "space_group": "I4/m", "property": "the band gap in LAK, TASK, mTASK or HLE17, semilocal stand-ins for a hybrid", "method": {"name": "a meta-GGA made for gaps, starting from the crystal as relaxed in r²SCAN+rVV10", "program": "VASP 6.6.1", "settings": {"functional": "HLE17"}, "run_in": "HLE17", "in_general": "Each meta-GGA is self-consistent on the ground state's structure and magnetic order, without spin–orbit coupling. Against measured gaps, our mean signed errors for s–p semiconductors and for insulators over 4.5 eV were: TASK +0.1 and −0.5 eV, mTASK +0.4 and +0.5, LAK −0.2 and −2.4, HLE17 −0.3 and −1.7, and r²SCAN −0.6 and −2.5. All were low for oxides with empty d shells, and TASK averaged −0.7 in oxides and fluorides. VASP gives the levels, and our own scripts find the band edges. Any check in GPAW calls Libxc through a wrapper of our own for LAK and HLE17, and makes some of its PAW files afresh.", "caveats": ["HLE17's authors scaled its exchange and correlation empirically, partly to match semiconductors' measured band gaps, and this crystal may have been among those used."]}, "structure": {"cell": {"a": 16.86, "c": 10.983}, "sites": [["Cs", "4d", 0, 0.5, 0.25], ["Cs", "16i", 0.1095, 0.2113, 0.2206], ["In", "2a", 0, 0, 0], ["In", "2b", 0, 0, 0.5], ["In", "8h", 0.0915, 0.6927, 0], ["In", "8h", 0.2451, 0.4165, 0], ["Cl", "4e", 0, 0, 0.2704], ["Cl", "8h", 0.048, 0.8358, 0], ["Cl", "8h", 0.0513, 0.3523, 0], ["Cl", "8h", 0.1368, 0.5521, 0], ["Cl", "8h", 0.2349, 0.7394, 0], ["Cl", "8h", 0.3631, 0.5619, 0], ["Cl", "16i", 0.0929, 0.698, 0.2328]], "relaxed_in": "r²SCAN+rVV10", "starting_structure": "a calculated one from the Open Quantum Materials Database"}, "values": {"band_gap_in_HLE17_in_eV": 2.28, "excess_of_the_least_direct_gap_over_the_band_gap_in_HLE17_in_eV": 0.06}, "notes_on_the_results": {"notes": ["Band gap in HLE17, by VASP, on the structure that r²SCAN+rVV10 gave: 2.28 eV, indirect, from the zone-boundary point k = (0.5, 0.5, 0) to the zone-boundary point k = (0.5, 0, 0.5). The least direct gap is 2.34 eV, at the zone-boundary point k = (0.5, 0, 0.5). Here k is in the reciprocal axes of the conventional cell.", "Band gap in r²SCAN+rVV10 itself, by our DFT code in the ground state: 2.09 eV, indirect, from the zone-boundary point k = (0.5, 0.5, 0) to the zone-boundary point k = (0.5, 0, 0.5)."]}, "run_times": {"this_calculation": ["VASP, HLE17 ground state and band-edge search (50 atoms, 3×3×3 k-mesh): 6.3 h on 16 vCPUs (Intel Xeon)."]}}